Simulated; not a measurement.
{"formula": "Y2Ni3PdGe4", "space_group": "P-4m2", "property": "relaxed structure and formation energy", "method": {"name": "r²SCAN", "program": "dft", "known_error": "On alloys and other crystals with few anions or none in our tests, it missed measured formation enthalpies by 0.05 eV per atom and volumes by 1.5% on average. Its competing phases and elements may have used any of our builds. Put on one zero, their energies agreed within 0.13 meV per atom in nine of ten, but about one magnetic run in fifty ended in another state."}, "notes": ["A learned potential took the relaxation's first steps, and DFT finished it. No distortion of lower symmetry was looked for, except any that an order of spins or orbitals brings, so the crystal may be unstable against one.", "The hull is built from a list of measured and predicted phases of these elements, in the same method. Most of those were relaxed by a learned potential and then loosely by DFT, which in a few left the potential's cell as it was.", "In our tests the cohesive energies of 22 transition metals missed by 0.4 eV per atom on average, and a compound carries its elements' errors in proportion.", "The states at the Fermi level are averaged over about 0.1 eV.", "A label such as Ni1 counts that element's sites, in the structure's order.", "Our list of phases has no other structure of this formula, so none was compared."], "structure": {"cell": {"a": 4.094, "c": 9.725}, "sites": [["Y", "2g", 0, 0.5, 0.2552], ["Ni", "1a", 0, 0, 0], ["Ni", "2g", 0, 0.5, 0.6206], ["Pd", "1b", 0.5, 0.5, 0], ["Ge", "1c", 0.5, 0.5, 0.5], ["Ge", "1d", 0, 0, 0.5], ["Ge", "2g", 0, 0.5, 0.8591]], "relaxed_in": "r²SCAN", "before_relaxation": {"source": "a calculated one from the Alexandria database", "space_group": "P-4m2", "cell": {"a": 4.135, "c": 9.788}, "sites": [["Y", "2g", 0, 0.5, 0.2546], ["Ni", "1a", 0, 0, 0], ["Ni", "2g", 0, 0.5, 0.6217], ["Pd", "1b", 0.5, 0.5, 0], ["Ge", "1c", 0.5, 0.5, 0.5], ["Ge", "1d", 0, 0, 0.5], ["Ge", "2g", 0, 0.5, 0.8598]]}}, "values": {"formation_energy_eV_per_atom": -0.74, "energy_above_hull_meV_per_atom": 7, "cohesive_energy_eV_per_atom": 4.92, "band_gap_eV": 0.0, "states_at_fermi_level_per_eV_per_atom": 0.52, "unenhanced_sommerfeld_coefficient_mJ_per_K2_per_mol_of_atoms": 1.22, "density_g_per_cm3": 7.65, "volume_Å3_per_atom": 16.3, "magnetic_order": "none", "list_of_orders": [{"order": "parallel spins (0.3 μB on Ni)", "energy_meV_per_magnetic_atom": -9.2}, {"order": "spins opposed in all of the Ni1–Ni1 pairs at 9.74 Å (0.3 μB on Ni)", "energy_meV_per_magnetic_atom": -6.5}, {"order": "no moments", "energy_meV_per_magnetic_atom": 0}], "dimensions_of_bonding": 3, "is_polar": false, "nearest_neighbours_Å": {"Ni–Ge": 2.32, "Pd–Ge": 2.46, "Y–Ge": 3.1}, "neighbours": {"Y": "8 Ge (4 at 3.10 and 4 at 3.14 Å), 6 Ni (4 at 3.14 and 2 at 3.22 Å) and 2 Pd at 3.22 Å", "Ni1": "4 Ge at 2.46 Å, 4 Pd at 2.90 Å and 4 Y at 3.22 Å", "Ni2": "5 Ge (1 at 2.32 and 4 at 2.36 Å) and 4 Y at 3.14 Å", "Pd": "4 Ge at 2.46 Å, 4 Ni at 2.90 Å and 4 Y at 3.22 Å", "Ge1 and Ge2": "4 Ni at 2.36 Å, 4 Ge at 2.90 Å and 4 Y at 3.14 Å", "Ge3": "3 Ni (1 at 2.32 and 2 at 2.46 Å), 2 Pd at 2.46 Å and 4 Y at 3.10 Å"}, "shortest_distances_of_other_pairs_Å": {"Ni–Ni": 3.73}, "lowest_mixture_of_other_formulas": [{"formula": "YNi2Ge2", "space_group": "I4/mmm", "share_of_atoms": 0.75, "formation_energy_eV_per_atom": -0.717, "structure_is_from": "the Materials Project"}, {"formula": "YPd2Ge2", "space_group": "I4/mmm", "share_of_atoms": 0.25, "formation_energy_eV_per_atom": -0.837, "structure_is_by_analogy": true}], "energy_above_that_mixture_meV_per_atom": 7}, "notes_on_the_results": {"notes": ["The formation energy is relative to hcp Y (ferromagnetic in r²SCAN, unlike the real metal; the moments lower that metal by about 40 meV per Y atom), ferromagnetic fcc Ni, fcc Pd (ferromagnetic in r²SCAN, unlike the real metal; the moments lower that metal by about 10 meV per Pd atom) and diamond Ge.", "This is the lowest state found from eight collinear starts. The list's distances and energies, per magnetic atom, are from rougher runs with fewer k-points, on the structure relaxed from parallel spins. The differences below zero are too small for those runs to tell, and the lowest had no final run. The atoms that count as magnetic here are 1/3 of the Ni."]}, "run_times": {"relaxation_and_ground_state": ["The learned potential PET-OMat, first guess at the structure, which DFT may not use (10 atoms): 10 s on 4 vCPUs (AMD EPYC).", "r²SCAN single point, 11 runs: from 12 s (10 atoms, 196 k-points, light settings) to 65 s (20 atoms, 100 k-points, spin-polarised, light settings) on 4 vCPUs (AMD EPYC), summing to 4.9 min.", "r²SCAN single point, 7 runs (spin-polarised): from 25 s (10 atoms, 576 k-points) to 78 s (20 atoms, 128 k-points, light settings) on 16 vCPUs (AMD EPYC), summing to 4.9 min.", "r²SCAN relaxation, 3 runs: from 13 s (10 atoms, 256 k-points, 5 steps) to 25 s (20 atoms, 288 k-points, 4 steps) on 16 vCPUs (AMD EPYC), summing to 54 s.", "r²SCAN single point, 2 runs (10 atoms, 576 k-points, spin-polarised): 3.6 to 4.2 min each on 16 vCPUs (AMD EPYC).", "r²SCAN relaxation (10 atoms, 576 k-points, 4 steps): 2.5 min on 16 vCPUs (AMD EPYC).", "r²SCAN single point with band energies (10 atoms, 256 k-points, bands at 148 k-points): 15 s on 16 vCPUs (AMD EPYC).", "Together these used 4.7 vCPU-hours."]}}